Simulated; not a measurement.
{"formula": "KBa2PaO5", "space_group": "Immm", "property": "Bader charges", "method": {"name": "r²SCAN, with Bader's analysis of the density", "program": "our DFT code", "known_error": "In our tests on over 100 crystals, our DFT code's and VASP's mean charges of an element differed by 0.01 e in the median, and by about 0.3 e at most, in perchlorates, where our DFT code's match a calculation with all the electrons."}, "notes": ["A Bader charge is not an oxidation state: in a salt it's usually smaller, and in an alloy it also counts how the atoms share the space.", "Our own script averages the atoms' charges, and gives any maximum of the density on a bond between two like atoms of a non-metal or metalloid to those atoms.", "The values leave out spin–orbit coupling.", "The remaining notes are on the crystal's structure and ground state.", "Few compounds of Pa have been made, so a missing competing phase is likelier than usual.", "Where empty 5f levels set the gap, that in r²SCAN can be far narrower than a hybrid functional's, and we haven't tested it against measurement.", "With spin–orbit coupling a gap in r²SCAN is usually too narrow, so it needn't be nearer the real one than the gap without."], "structure": {"cell": {"a": 4.412, "b": 6.548, "c": 12.514}, "sites": [["K", "2a", 0, 0, 0], ["Ba", "4j", 0.5, 0, 0.2745], ["Pa", "2c", 0.5, 0.5, 0], ["O", "2d", 0.5, 0, 0.5], ["O", "8l", 0, 0.2197, 0.3696]], "relaxed_in": "r²SCAN", "starting_structure": "a calculated one from the Alexandria database"}, "values": {"mean_charges_e": {"K": 0.87, "Ba": 1.53, "Pa": 2.87, "O": -1.36}, "mean_basin_volumes_Å3": {"K": 23.3, "Ba": 26.2, "Pa": 15.6, "O": 17.9}}, "ground_state": {"method": "r²SCAN", "program": "our DFT code", "energy_above_hull_meV_per_atom": 40, "magnetic_order": "none"}, "run_times": {"this_property": ["Our DFT code, r²SCAN single point with Bader charges (9 atoms, 192 k-points): 31 s on 4 vCPUs (Intel Xeon)."]}}